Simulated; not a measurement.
{"formula": "La2Mn2C3", "space_group": "C2/m", "property": "magnetocrystalline anisotropy and orbital moments", "method": {"name": "r²SCAN with spin–orbit coupling, in the projected form, by second variation, summed by tetrahedra", "program": "dft", "known_error": "On 20 ferromagnetic metals in our tests, given their measured structures and orders, it had the measured easy direction for 16 and the anisotropy constant within a factor of two for 10, but another order can reverse its sign. r²SCAN has no unique form for spins that can tilt. On 60 random magnets with small cells, in the DFT code but with smearing, older PAW data and coarser k-meshes, the spin–orbit part in its multicollinear form, which we trust less, differed from the projected form's by a median of 21%, and had the other sign for 6. In the projected form, second variation came within 10% of self-consistent runs for 56 of the 58 of those that had both."}, "notes": ["In the calculated order, spins are opposed in all of the Mn–Mn pairs at 2.63 Å and in none at 3.57 Å. The real crystal's pattern can be another.", "The anisotropy is for 0 K, and includes the dipolar energy. We haven't tested the orbital moments against measurements.", "An element's sites are numbered as they come in the structure.", "The remaining notes are on the crystal's structure and ground state.", "r²SCAN can give a metal moments that are too large, or that the real one lacks, and can choose the wrong order."], "values": {"anisotropy_constant_MJ_per_m3": 0.54, "anisotropy_energy_meV_per_magnetic_atom": 0.18, "easy_axis": "[−0.35 0 1]", "hard_axis": "[304]", "direction_is_clear_of_the_k_point_error": true, "orbital_moments_μB": {"spins along [−0.35 0 1]": {"Mn": -0.001}, "spins along b": {"Mn": 0.004}}}, "structure": {"cell": {"a": 10.443, "b": 3.574, "c": 5.852, "beta": 104.26}, "sites": [["La", "4i", 0.3998, 0, 0.6851], ["Mn", "4i", 0.1599, 0, 0.9067], ["C", "2a", 0, 0, 0], ["C", "4i", 0.3004, 0, 0.2037]], "relaxed_in": "r²SCAN", "starting_structure": "a calculated one from the Alexandria database"}, "ground_state": {"method": "r²SCAN", "program": "dft", "energy_above_hull_meV_per_atom": 84, "magnetic_order": "antiferromagnetic"}, "notes_on_the_results": {"notes": ["Spin–orbit coupling is added to the collinear state by second variation. In r²SCAN the spin moments within atomic spheres are Mn ±1.70, C2 ±0.07 μB.", "The easiest direction is [−0.35 0 1]. Spins along b cost 0.178 meV per magnetic atom more, and along [304], the hardest, 0.271. The barrier between the first two is K = 0.54 MJ/m³, to within about 0.03 from the k-points and how they are summed.", "In meV per magnetic atom, the energy along b less that along [−0.35 0 1] is made of +0.166 from spin–orbit coupling in second variation with smearing, +0.008 from removing the smearing and +0.004 from the dipolar fields between the atoms (without a sample's shape). Half the change in each element's spin–orbit energy is La +0.050, Mn +0.118, C +0.000. That splits what two elements cause together equally between them, and would add up to the first part if second order were exact.", "Orbital moments are means over a site's atoms, projected on orthogonalised (Löwdin) atomic orbitals, in second variation, and positive where parallel to the atom's spin.", "The dipolar part is summed over the spin density of the run without spin–orbit coupling. It leaves out each atom's field on itself, taking an atom to be all the points that lie nearest to it. With touching spheres as the atoms, it would be +0.007 meV per magnetic atom, in place of +0.004.", "In its projected form, r²SCAN sees the spin density only along the direction that is being tested, so a tilt of the spins away from that direction has no exchange field.", "The finest k-mesh has 11,664 points. The directions' energies are summed on it by tetrahedra, which have no smearing but converge more slowly with the k-mesh. The density, the spin and orbital moments and the elements' shares have a Gaussian smearing of 0.1 eV. The PAW data and the cutoff, of 528 eV, are the defaults of the DFT code."]}, "run_times": {"this_property": ["r²SCAN single point (7 atoms, 432 k-points, spin-polarised): 61 s on 4 vCPUs (Intel Xeon).", "NumPy and SciPy, dipolar sum over the spin density: 4 s on 4 vCPUs (Intel Xeon).", "r²SCAN single point with force-theorem magnetic anisotropy, continued from the converged state, 2 runs (7 atoms, 432 k-points, spin-polarised): 12 min (3,456-point k-mesh for the non-self-consistent bands) and 30 min (11,664-point k-mesh for the non-self-consistent bands) on 4 vCPUs (Intel Xeon).", "Together these used 2.8 vCPU-hours."]}}